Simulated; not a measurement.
{"material": "amorphous Sr₀.₇Ta₀.₃O₁.₄₅ on GaN", "family": "amorphous insulators on GaN and silicon carbide", "design": {"channel": "GaN", "host": "Sr", "guest": "Ta", "share": 0.3, "nitrogen": 0}, "what": "one periodic stack of amorphous Sr₀.₇Ta₀.₃O₁.₄₅ and GaN(0001), with two interfaces", "formula": "Ga120Sr28Ta12H18N120O67", "method": "Quenched from the melt with the learned potential PET-MAD, and partly relaxed in r²SCAN with the channel's inner planes held. The barriers use this stack's line-up, HSE06 edges for the channel, and dielectric-dependent PBE0 edges for the vibrating glass. The channel is two mirrored halves, whose backs are capped with hydrogen and face each other across a gap.", "check_against_measurements": {"summary": "Barriers for holes were compared with 18 photoemission values from three groups, mostly of simple oxides on GaN. A change of insulator within one group's values was 0.63 eV off, against 1.03 eV for predicting no change, but among the metal oxides alone it was hardly better than predicting no change. Barriers for electrons failed the same check (1.6 eV off, no better than no change), and oxynitrides, the interface's own dipole and the other properties are unchecked.", "properties": {"barrier for holes": {"bar": "missed, with an error in a change of 0.63 eV, where 0.5 was allowed and predicting no change gives 1.03", "least_change_taken_as_resolved": "0.65 eV"}}, "failed": {"barrier for electrons": "an error in a change of 1.63 eV, against a bar of 0.50 and 1.60 for predicting no change"}}, "known_limit": "Against 12 measured cases on GaN and SiC, ten of this method's conduction edges were within about 0.8 eV, as often high as low. MgO's was about 3 eV too low, and that of an oxide of Al and Ti 1.5 eV too high. So a change in the barrier for electrons between insulators was no better than predicting none.", "caveats": ["By our own rule, a cell is partly crystallised if its cations' strongest Bragg peak is over half a perfect crystal's. Glassy ones have 0.15 to 0.4 of it, and some lie between.", "The hybrid's gaps of these glasses can miss those of real films by about 2 eV either way. Silica's is 9.9 eV against a measured 8.9 (Afanas'ev and Stesmans, 2000), and MgO's barriers on GaN are 2.3 eV for holes and 0.1 for electrons, against a measured 1.2 and 2.8 (Supardan and colleagues, 2019)."], "quench_ps": 13.8, "partly_crystallised": false, "strongest_bragg_peak_of_the_cations": 0.306, "barriers_ev": {"electrons": 1.04, "holes": 1.3}, "r2scan_gap_at_one_k_point_ev": 2.094, "largest_force_left_ev_angstrom": 0.828, "structure_from_learned_potential": {"lattice_angstrom": [[9.567, 5.524, 0.0], [-9.567, 5.524, 0.0], [0.0, 0.0, 50.958]], "sites_fractional": [["Ga", 0.0209, 0.5052, 0.5504], ["Ga", 0.1632, 0.8328, 0.5536], ["Ga", 0.9969, 0.9907, 0.5528], ["Ga", 0.1607, 0.3273, 0.5403], ["Ga", 0.3126, 0.6493, 0.5503], ["Ga", 0.3367, 0.1764, 0.5525], ["Ga", 0.5102, 0.5081, 0.5513], ["Ga", 0.666, 0.8284, 0.5431], ["Ga", 0.5008, 0.9965, 0.555], ["Ga", 0.6711, 0.3324, 0.5534], ["Ga", 0.8414, 0.6644, 0.549], ["Ga", 0.8349, 0.1633, 0.554], ["N", 0.1689, 0.6775, 0.5359], ["N", 0.3355, 0.0033, 0.5411], ["N", 0.1615, 0.1594, 0.5376], ["N", 0.3344, 0.495, 0.5371], ["N", 0.4917, 0.8214, 0.5402], ["N", 0.5063, 0.3393, 0.5387], ["N", 0.6733, 0.6659, 0.5362], ["N", 0.8336, 0.9979, 0.5383], ["N", 0.667, 0.1609, 0.5398], ["N", 0.8431, 0.4949, 0.539], ["N", 0.0035, 0.8338, 0.5372], ["N", 0.9943, 0.3288, 0.5368], ["Ga", 0.166, 0.6688, 0.4989], ["Ga", 0.3332, 0.9996, 0.5017], ["Ga", 0.1665, 0.1621, 0.499], ["Ga", 0.3366, 0.5022, 0.4986], ["Ga", 0.4968, 0.8331, 0.4999], ["Ga", 0.5012, 0.3336, 0.5005], ["Ga", 0.6677, 0.6647, 0.4983], ["Ga", 0.8363, 0.0026, 0.4996], ["Ga", 0.6663, 0.1659, 0.5013], ["Ga", 0.834, 0.4981, 0.5004], ["Ga", 0.0014, 0.8334, 0.4998], ["Ga", 0.9956, 0.3329, 0.4985], ["N", 0.0, 0.5, 0.4871], ["N", 0.1667, 0.8333, 0.4871], ["N", 0.0, 0.0, 0.4871], ["N", 0.1667, 0.3333, 0.4871], ["N", 0.3333, 0.6667, 0.4871], ["N", 0.3333, 0.1667, 0.4871], ["N", 0.5, 0.5, 0.4871], ["N", 0.6667, 0.8333, 0.4871], ["N", 0.5, 0.0, 0.4871], ["N", 0.6667, 0.3333, 0.4871], ["N", 0.8333, 0.6667, 0.4871], ["N", 0.8333, 0.1667, 0.4871], ["Ga", 0.0, 0.5, 0.4487], ["Ga", 0.1667, 0.8333, 0.4487], ["Ga", 0.0, 0.0, 0.4487], ["Ga", 0.1667, 0.3333, 0.4487], ["Ga", 0.3333, 0.6667, 0.4487], ["Ga", 0.3333, 0.1667, 0.4487], ["Ga", 0.5, 0.5, 0.4487], ["Ga", 0.6667, 0.8333, 0.4487], ["Ga", 0.5, 0.0, 0.4487], ["Ga", 0.6667, 0.3333, 0.4487], ["Ga", 0.8333, 0.6667, 0.4487], ["Ga", 0.8333, 0.1667, 0.4487], ["N", 0.1667, 0.6667, 0.4361], ["N", 0.3333, 1.0, 0.4361], ["N", 0.1667, 0.1667, 0.4361], ["N", 0.3333, 0.5, 0.4361], ["N", 0.5, 0.8333, 0.4361], ["N", 0.5, 0.3333, 0.4361], ["N", 0.6667, 0.6667, 0.4361], ["N", 0.8333, 1.0, 0.4361], ["N", 0.6667, 0.1667, 0.4361], ["N", 0.8333, 0.5, 0.4361], ["N", 0.0, 0.8333, 0.4361], ["N", 1.0, 0.3333, 0.4361], ["Ga", 0.1667, 0.6667, 0.3977], ["Ga", 0.3333, 1.0, 0.3977], ["Ga", 0.1667, 0.1667, 0.3977], ["Ga", 0.3333, 0.5, 0.3977], ["Ga", 0.5, 0.8333, 0.3977], ["Ga", 0.5, 0.3333, 0.3977], ["Ga", 0.6667, 0.6667, 0.3977], ["Ga", 0.8333, 1.0, 0.3977], ["Ga", 0.6667, 0.1667, 0.3977], ["Ga", 0.8333, 0.5, 0.3977], ["Ga", 0.0, 0.8333, 0.3977], ["Ga", 1.0, 0.3333, 0.3977], ["N", 0.0, 0.5, 0.3851], ["N", 0.1667, 0.8333, 0.3851], ["N", 0.0, 0.0, 0.3851], ["N", 0.1667, 0.3333, 0.3851], ["N", 0.3333, 0.6667, 0.3851], ["N", 0.3333, 0.1667, 0.3851], ["N", 0.5, 0.5, 0.3851], ["N", 0.6667, 0.8333, 0.3851], ["N", 0.5, 0.0, 0.3851], ["N", 0.6667, 0.3333, 0.3851], ["N", 0.8333, 0.6667, 0.3851], ["N", 0.8333, 0.1667, 0.3851], ["Ga", 0.0, 0.5, 0.3467], ["Ga", 0.1667, 0.8333, 0.3467], ["Ga", 0.0, 0.0, 0.3467], ["Ga", 0.1667, 0.3333, 0.3467], ["Ga", 0.3333, 0.6667, 0.3467], ["Ga", 0.3333, 0.1667, 0.3467], ["Ga", 0.5, 0.5, 0.3467], ["Ga", 0.6667, 0.8333, 0.3467], ["Ga", 0.5, 0.0, 0.3467], ["Ga", 0.6667, 0.3333, 0.3467], ["Ga", 0.8333, 0.6667, 0.3467], ["Ga", 0.8333, 0.1667, 0.3467], ["N", 0.1667, 0.6667, 0.3342], ["N", 0.3333, 1.0, 0.3342], ["N", 0.1667, 0.1667, 0.3342], ["N", 0.3333, 0.5, 0.3342], ["N", 0.5, 0.8333, 0.3342], ["N", 0.5, 0.3333, 0.3342], ["N", 0.6667, 0.6667, 0.3342], ["N", 0.8333, 1.0, 0.3342], ["N", 0.6667, 0.1667, 0.3342], ["N", 0.8333, 0.5, 0.3342], ["N", 0.0, 0.8333, 0.3342], ["N", 1.0, 0.3333, 0.3342], ["H", 0.3333, 1.0, 0.3142], ["H", 0.1667, 0.1667, 0.3142], ["H", 0.3333, 0.5, 0.3142], ["H", 0.5, 0.8333, 0.3142], ["H", 0.6667, 0.6667, 0.3142], ["H", 0.6667, 0.1667, 0.3142], ["H", 0.8333, 0.5, 0.3142], ["H", 0.0, 0.8333, 0.3142], ["H", 1.0, 0.3333, 0.3142], ["Ga", 0.0006, 0.5022, 0.998], ["Ga", 0.1605, 0.8307, 0.9999], ["Ga", 0.9927, 0.9944, 0.9994], ["Ga", 0.1671, 0.3328, 0.9996], ["Ga", 0.3328, 0.6664, 0.9999], ["Ga", 0.3266, 0.1607, 0.995], ["Ga", 0.5001, 0.4978, 0.0001], ["Ga", 0.6657, 0.8446, 0.9986], ["Ga", 0.5006, 0.0036, 0.0002], ["Ga", 0.666, 0.3299, 0.0095], ["Ga", 0.833, 0.6693, 0.9974], ["Ga", 0.8371, 0.1699, 0.9999], ["N", 0.1661, 0.6659, 0.0122], ["N", 0.33, 0.9993, 0.0115], ["N", 0.1651, 0.1638, 0.0116], ["N", 0.3348, 0.4999, 0.0129], ["N", 0.4962, 0.8347, 0.0126], ["N", 0.4955, 0.3273, 0.0122], ["N", 0.6659, 0.6714, 0.0105], ["N", 0.8314, 0.003, 0.0135], ["N", 0.6683, 0.1649, 0.0146], ["N", 0.8322, 0.5014, 0.0125], ["N", 0.995, 0.8289, 0.0131], ["N", 0.0025, 0.3382, 0.0122], ["Ga", 0.167, 0.6668, 0.0504], ["Ga", 0.3326, 0.0004, 0.0499], ["Ga", 0.1665, 0.1659, 0.0498], ["Ga", 0.3329, 0.5, 0.0508], ["Ga", 0.4997, 0.8331, 0.0506], ["Ga", 0.4957, 0.3318, 0.0513], ["Ga", 0.6674, 0.6684, 0.0497], ["Ga", 0.8334, 0.0002, 0.0509], ["Ga", 0.6672, 0.1636, 0.0524], ["Ga", 0.8367, 0.5037, 0.0514], ["Ga", 0.9994, 0.8331, 0.0507], ["Ga", 0.0007, 0.3342, 0.0503], ["N", 0.0, 0.5, 0.0635], ["N", 0.1667, 0.8333, 0.0635], ["N", 0.0, 0.0, 0.0635], ["N", 0.1667, 0.3333, 0.0635], ["N", 0.3333, 0.6667, 0.0635], ["N", 0.3333, 0.1667, 0.0635], ["N", 0.5, 0.5, 0.0635], ["N", 0.6667, 0.8333, 0.0635], ["N", 0.5, 0.0, 0.0635], ["N", 0.6667, 0.3333, 0.0635], ["N", 0.8333, 0.6667, 0.0635], ["N", 0.8333, 0.1667, 0.0635], ["Ga", 0.0, 0.5, 0.1019], ["Ga", 0.1667, 0.8333, 0.1019], ["Ga", 0.0, 0.0, 0.1019], ["Ga", 0.1667, 0.3333, 0.1019], ["Ga", 0.3333, 0.6667, 0.1019], ["Ga", 0.3333, 0.1667, 0.1019], ["Ga", 0.5, 0.5, 0.1019], ["Ga", 0.6667, 0.8333, 0.1019], ["Ga", 0.5, 0.0, 0.1019], ["Ga", 0.6667, 0.3333, 0.1019], ["Ga", 0.8333, 0.6667, 0.1019], ["Ga", 0.8333, 0.1667, 0.1019], ["N", 0.1667, 0.6667, 0.1145], ["N", 0.3333, 1.0, 0.1145], ["N", 0.1667, 0.1667, 0.1145], ["N", 0.3333, 0.5, 0.1145], ["N", 0.5, 0.8333, 0.1145], ["N", 0.5, 0.3333, 0.1145], ["N", 0.6667, 0.6667, 0.1145], ["N", 0.8333, 1.0, 0.1145], ["N", 0.6667, 0.1667, 0.1145], ["N", 0.8333, 0.5, 0.1145], ["N", 0.0, 0.8333, 0.1145], ["N", 1.0, 0.3333, 0.1145], ["Ga", 0.1667, 0.6667, 0.1529], ["Ga", 0.3333, 1.0, 0.1529], ["Ga", 0.1667, 0.1667, 0.1529], ["Ga", 0.3333, 0.5, 0.1529], ["Ga", 0.5, 0.8333, 0.1529], ["Ga", 0.5, 0.3333, 0.1529], ["Ga", 0.6667, 0.6667, 0.1529], ["Ga", 0.8333, 1.0, 0.1529], ["Ga", 0.6667, 0.1667, 0.1529], ["Ga", 0.8333, 0.5, 0.1529], ["Ga", 0.0, 0.8333, 0.1529], ["Ga", 1.0, 0.3333, 0.1529], ["N", 0.0, 0.5, 0.1655], ["N", 0.1667, 0.8333, 0.1655], ["N", 0.0, 0.0, 0.1655], ["N", 0.1667, 0.3333, 0.1655], ["N", 0.3333, 0.6667, 0.1655], ["N", 0.3333, 0.1667, 0.1655], ["N", 0.5, 0.5, 0.1655], ["N", 0.6667, 0.8333, 0.1655], ["N", 0.5, 0.0, 0.1655], ["N", 0.6667, 0.3333, 0.1655], ["N", 0.8333, 0.6667, 0.1655], ["N", 0.8333, 0.1667, 0.1655], ["Ga", 0.0, 0.5, 0.2039], ["Ga", 0.1667, 0.8333, 0.2039], ["Ga", 0.0, 0.0, 0.2039], ["Ga", 0.1667, 0.3333, 0.2039], ["Ga", 0.3333, 0.6667, 0.2039], ["Ga", 0.3333, 0.1667, 0.2039], ["Ga", 0.5, 0.5, 0.2039], ["Ga", 0.6667, 0.8333, 0.2039], ["Ga", 0.5, 0.0, 0.2039], ["Ga", 0.6667, 0.3333, 0.2039], ["Ga", 0.8333, 0.6667, 0.2039], ["Ga", 0.8333, 0.1667, 0.2039], ["N", 0.1667, 0.6667, 0.2164], ["N", 0.3333, 1.0, 0.2164], ["N", 0.1667, 0.1667, 0.2164], ["N", 0.3333, 0.5, 0.2164], ["N", 0.5, 0.8333, 0.2164], ["N", 0.5, 0.3333, 0.2164], ["N", 0.6667, 0.6667, 0.2164], ["N", 0.8333, 1.0, 0.2164], ["N", 0.6667, 0.1667, 0.2164], ["N", 0.8333, 0.5, 0.2164], ["N", 0.0, 0.8333, 0.2164], ["N", 1.0, 0.3333, 0.2164], ["H", 0.3333, 1.0, 0.2364], ["H", 0.1667, 0.1667, 0.2364], ["H", 0.3333, 0.5, 0.2364], ["H", 0.5, 0.8333, 0.2364], ["H", 0.6667, 0.6667, 0.2364], ["H", 0.6667, 0.1667, 0.2364], ["H", 0.8333, 0.5, 0.2364], ["H", 0.0, 0.8333, 0.2364], ["H", 1.0, 0.3333, 0.2364], ["O", 0.1835, 0.6891, 0.7354], ["O", 0.2875, 0.5785, 0.7727], ["Sr", 0.2803, 0.4021, 0.5954], ["O", 0.9693, 0.8026, 0.9154], ["Ta", 0.459, 0.2115, 0.6807], ["O", 0.0349, 0.9471, 0.7318], ["Ta", 0.9067, 0.3999, 0.8286], ["O", 0.1697, 0.5336, 0.5763], ["O", 0.6199, 0.3123, 0.7026], ["O", 0.8666, 0.5206, 0.9166], ["O", 0.8253, 0.056, 0.9185], ["Sr", 0.448, 0.8894, 0.6695], ["O", 0.6941, 0.981, 0.6452], ["O", 0.0876, 0.49, 0.8111], ["Sr", 0.8923, 0.6407, 0.8773], ["Ta", 0.8665, 0.9351, 0.7433], ["O", 0.6623, 0.0415, 0.6988], ["Ta", 0.6037, 0.7627, 0.8453], ["O", 0.8832, 0.6535, 0.6985], ["Sr", 0.768, 0.8042, 0.936], ["O", 0.716, 0.7953, 0.725], ["O", 0.7342, 0.7076, 0.8523], ["Sr", 0.6961, 0.0016, 0.7966], ["O", 0.1201, 0.4283, 0.6982], ["O", 0.9577, 0.4653, 0.7587], ["O", 0.5154, 0.5707, 0.5851], ["Sr", 0.9985, 0.1089, 0.6236], ["O", 0.9344, 0.6241, 0.6309], ["O", 0.1812, 0.3452, 0.9638], ["Sr", 0.3343, 0.9573, 0.9382], ["O", 0.9535, 0.0708, 0.6802], ["Sr", 0.7411, 0.637, 0.8033], ["Sr", 0.8347, 0.4711, 0.6698], ["Sr", 0.686, 0.185, 0.737], ["O", 0.2341, 0.4445, 0.9174], ["O", 0.1568, 0.7086, 0.9163], ["Sr", 0.325, 0.9585, 0.7492], ["O", 0.5313, 0.9403, 0.9147], ["Sr", 0.6367, 0.5613, 0.7034], ["Sr", 0.1315, 0.2274, 0.7149], ["O", 0.8264, 0.8721, 0.7778], ["Sr", 0.6696, 0.3939, 0.9456], ["O", 0.5094, 0.6281, 0.9232], ["O", 0.5311, 0.0509, 0.9654], ["Sr", 0.9369, 0.671, 0.7423], ["O", 0.135, 0.8126, 0.9643], ["O", 0.7845, 0.2395, 0.8116], ["Ta", 0.797, 0.0907, 0.6734], ["Sr", 0.1466, 0.5955, 0.6233], ["Sr", 0.7303, 0.1237, 0.8818], ["O", 0.1223, 0.7489, 0.7807], ["O", 0.4767, 0.4304, 0.7953], ["Sr", 0.6559, 0.5057, 0.6143], ["O", 0.9155, 0.3553, 0.8628], ["O", 0.6639, 0.3308, 0.5886], ["O", 0.7963, 0.7803, 0.6259], ["Ta", 0.6777, 0.0507, 0.9413], ["O", 0.342, 0.6499, 0.9636], ["O", 0.0957, 0.9354, 0.6352], ["Sr", 0.3367, 0.4617, 0.6629], ["O", 0.8704, 0.1658, 0.5885], ["O", 0.5062, 0.9747, 0.5904], ["O", 0.301, 0.2354, 0.6838], ["O", 0.4224, 0.647, 0.8569], ["Ta", 0.2033, 0.6182, 0.7029], ["O", 0.8387, 0.6609, 0.5838], ["Sr", 0.9804, 0.3646, 0.931], ["O", 0.4823, 0.1247, 0.6499], ["O", 0.846, 0.2624, 0.6588], ["O", 0.3878, 0.6834, 0.6374], ["Ta", 0.1198, 0.5826, 0.776], ["Sr", 0.318, 0.0282, 0.6107], ["Ta", 0.0033, 0.6818, 0.9379], ["O", 0.1398, 0.8059, 0.5895], ["O", 0.1593, 0.3577, 0.6326], ["Sr", 0.6946, 0.175, 0.6151], ["O", 0.5744, 0.7297, 0.8096], ["Sr", 0.3601, 0.6978, 0.9005], ["O", 0.6594, 0.8946, 0.9642], ["Ta", 0.3615, 0.5113, 0.9459], ["O", 0.5402, 0.9576, 0.7602], ["O", 0.3922, 0.6796, 0.7006], ["Ta", 0.5072, 0.3863, 0.7615], ["Ta", 0.9576, 0.7889, 0.612], ["O", 0.8243, 0.6445, 0.9615], ["O", 0.3153, 0.1448, 0.9594], ["O", 0.3178, 0.2106, 0.5866], ["Sr", 0.5855, 0.7981, 0.6108], ["O", 0.9854, 0.5203, 0.9627], ["O", 0.888, 0.112, 0.7412], ["Sr", 0.1106, 0.1317, 0.939], ["O", 0.4157, 0.4287, 0.7358], ["O", 0.6944, 0.5225, 0.7569], ["Sr", 0.0641, 0.8833, 0.6816], ["O", 0.4858, 0.4613, 0.9643], ["O", 0.4776, 0.2068, 0.7581], ["Sr", 0.4897, 0.7309, 0.7464], ["O", 0.557, 0.4208, 0.661], ["O", 0.8501, 0.5317, 0.8299], ["O", 0.9562, 0.966, 0.9653], ["O", 0.8294, 0.1941, 0.9649], ["O", 0.7002, 0.2177, 0.9228], ["O", 0.9916, 0.9586, 0.5876], ["Sr", 0.3312, 0.5118, 0.8145], ["O", 0.3696, 0.0352, 0.6998], ["O", 0.6684, 0.9523, 0.8468], ["O", 0.1705, 0.7049, 0.6751]]}, "structure_after_r2scan": {"lattice_angstrom": [[9.567, 5.524, 0.0], [-9.567, 5.524, 0.0], [0.0, 0.0, 50.958]], "sites_fractional": [["Ga", 0.0213, 0.5071, 0.5505], ["Ga", 0.1633, 0.8346, 0.5537], ["Ga", 0.9974, 0.9928, 0.5527], ["Ga", 0.1614, 0.329, 0.5409], ["Ga", 0.3138, 0.652, 0.5503], ["Ga", 0.3378, 0.1792, 0.5522], ["Ga", 0.5106, 0.5115, 0.5514], ["Ga", 0.666, 0.8295, 0.5439], ["Ga", 0.5009, 0.9989, 0.5551], ["Ga", 0.6711, 0.3351, 0.5532], ["Ga", 0.8414, 0.6668, 0.5493], ["Ga", 0.8335, 0.1641, 0.5539], ["N", 0.1691, 0.679, 0.536], ["N", 0.3354, 0.0051, 0.5411], ["N", 0.1621, 0.1613, 0.5376], ["N", 0.3348, 0.4972, 0.5373], ["N", 0.4924, 0.8244, 0.5402], ["N", 0.5071, 0.3425, 0.5386], ["N", 0.674, 0.6678, 0.5363], ["N", 0.8335, 0.9991, 0.5384], ["N", 0.6664, 0.1633, 0.5398], ["N", 0.8439, 0.498, 0.5391], ["N", 0.0037, 0.8355, 0.5373], ["N", 0.9949, 0.3305, 0.5372], ["Ga", 0.166, 0.6691, 0.499], ["Ga", 0.3333, 0.9999, 0.5018], ["Ga", 0.1663, 0.1624, 0.4991], ["Ga", 0.3366, 0.5023, 0.4988], ["Ga", 0.4969, 0.8333, 0.5001], ["Ga", 0.5014, 0.3343, 0.5005], ["Ga", 0.668, 0.6653, 0.4985], ["Ga", 0.8359, 0.0024, 0.4997], ["Ga", 0.6662, 0.1662, 0.5014], ["Ga", 0.8342, 0.4987, 0.5006], ["Ga", 0.0016, 0.8337, 0.4999], ["Ga", 0.9957, 0.3331, 0.4988], ["N", 0.0, 0.5, 0.4871], ["N", 0.1667, 0.8333, 0.4871], ["N", 0.0, 0.0, 0.4871], ["N", 0.1667, 0.3333, 0.4871], ["N", 0.3333, 0.6667, 0.4871], ["N", 0.3333, 0.1667, 0.4871], ["N", 0.5, 0.5, 0.4871], ["N", 0.6667, 0.8333, 0.4871], ["N", 0.5, 0.0, 0.4871], ["N", 0.6667, 0.3333, 0.4871], ["N", 0.8333, 0.6667, 0.4871], ["N", 0.8333, 0.1667, 0.4871], ["Ga", 0.0, 0.5, 0.4487], ["Ga", 0.1667, 0.8333, 0.4487], ["Ga", 0.0, 0.0, 0.4487], ["Ga", 0.1667, 0.3333, 0.4487], ["Ga", 0.3333, 0.6667, 0.4487], ["Ga", 0.3333, 0.1667, 0.4487], ["Ga", 0.5, 0.5, 0.4487], ["Ga", 0.6667, 0.8333, 0.4487], ["Ga", 0.5, 0.0, 0.4487], ["Ga", 0.6667, 0.3333, 0.4487], ["Ga", 0.8333, 0.6667, 0.4487], ["Ga", 0.8333, 0.1667, 0.4487], ["N", 0.1667, 0.6667, 0.4361], ["N", 0.3333, 1.0, 0.4361], ["N", 0.1667, 0.1667, 0.4361], ["N", 0.3333, 0.5, 0.4361], ["N", 0.5, 0.8333, 0.4361], ["N", 0.5, 0.3333, 0.4361], ["N", 0.6667, 0.6667, 0.4361], ["N", 0.8333, 1.0, 0.4361], ["N", 0.6667, 0.1667, 0.4361], ["N", 0.8333, 0.5, 0.4361], ["N", 0.0, 0.8333, 0.4361], ["N", 1.0, 0.3333, 0.4361], ["Ga", 0.1667, 0.6667, 0.3977], ["Ga", 0.3333, 1.0, 0.3977], ["Ga", 0.1667, 0.1667, 0.3977], ["Ga", 0.3333, 0.5, 0.3977], ["Ga", 0.5, 0.8333, 0.3977], ["Ga", 0.5, 0.3333, 0.3977], ["Ga", 0.6667, 0.6667, 0.3977], ["Ga", 0.8333, 1.0, 0.3977], ["Ga", 0.6667, 0.1667, 0.3977], ["Ga", 0.8333, 0.5, 0.3977], ["Ga", 0.0, 0.8333, 0.3977], ["Ga", 1.0, 0.3333, 0.3977], ["N", 0.0, 0.5, 0.3851], ["N", 0.1667, 0.8333, 0.3851], ["N", 0.0, 0.0, 0.3851], ["N", 0.1667, 0.3333, 0.3851], ["N", 0.3333, 0.6667, 0.3851], ["N", 0.3333, 0.1667, 0.3851], ["N", 0.5, 0.5, 0.3851], ["N", 0.6667, 0.8333, 0.3851], ["N", 0.5, 0.0, 0.3851], ["N", 0.6667, 0.3333, 0.3851], ["N", 0.8333, 0.6667, 0.3851], ["N", 0.8333, 0.1667, 0.3851], ["Ga", 0.0, 0.5, 0.3467], ["Ga", 0.1667, 0.8333, 0.3467], ["Ga", 0.0, 0.0, 0.3467], ["Ga", 0.1667, 0.3333, 0.3467], ["Ga", 0.3333, 0.6667, 0.3467], ["Ga", 0.3333, 0.1667, 0.3467], ["Ga", 0.5, 0.5, 0.3467], ["Ga", 0.6667, 0.8333, 0.3467], ["Ga", 0.5, 0.0, 0.3467], ["Ga", 0.6667, 0.3333, 0.3467], ["Ga", 0.8333, 0.6667, 0.3467], ["Ga", 0.8333, 0.1667, 0.3467], ["N", 0.1667, 0.6667, 0.3342], ["N", 0.3333, 1.0, 0.3342], ["N", 0.1667, 0.1667, 0.3342], ["N", 0.3333, 0.5, 0.3342], ["N", 0.5, 0.8333, 0.3342], ["N", 0.5, 0.3333, 0.3342], ["N", 0.6667, 0.6667, 0.3342], ["N", 0.8333, 1.0, 0.3342], ["N", 0.6667, 0.1667, 0.3342], ["N", 0.8333, 0.5, 0.3342], ["N", 0.0, 0.8333, 0.3342], ["N", 1.0, 0.3333, 0.3342], ["H", 0.3333, 1.0, 0.3142], ["H", 0.1667, 0.1667, 0.3142], ["H", 0.3333, 0.5, 0.3142], ["H", 0.5, 0.8333, 0.3142], ["H", 0.6667, 0.6667, 0.3142], ["H", 0.6667, 0.1667, 0.3142], ["H", 0.8333, 0.5, 0.3142], ["H", 0.0, 0.8333, 0.3142], ["H", 1.0, 0.3333, 0.3142], ["Ga", 0.0002, 0.5025, 0.9983], ["Ga", 0.1607, 0.8305, 1.0], ["Ga", 0.9927, 0.9946, 0.9996], ["Ga", 0.1672, 0.3324, 0.9996], ["Ga", 0.3327, 0.6652, 0.0], ["Ga", 0.3265, 0.1601, 0.9953], ["Ga", 0.4993, 0.4972, 0.0002], ["Ga", 0.6657, 0.8441, 0.9989], ["Ga", 0.5001, 0.0029, 0.0004], ["Ga", 0.6658, 0.3301, 0.0095], ["Ga", 0.8334, 0.6691, 0.9975], ["Ga", 0.8365, 0.1696, 0.0004], ["N", 0.1663, 0.6657, 0.0122], ["N", 0.3301, 0.9988, 0.0116], ["N", 0.1653, 0.1639, 0.0116], ["N", 0.3347, 0.4995, 0.0129], ["N", 0.4961, 0.834, 0.0125], ["N", 0.4952, 0.3273, 0.0122], ["N", 0.6659, 0.671, 0.0105], ["N", 0.8314, 0.0029, 0.0136], ["N", 0.6679, 0.1647, 0.0145], ["N", 0.8325, 0.5017, 0.0125], ["N", 0.9956, 0.829, 0.013], ["N", 0.0026, 0.3383, 0.0122], ["Ga", 0.1672, 0.6669, 0.0504], ["Ga", 0.3324, 0.0002, 0.05], ["Ga", 0.1664, 0.1659, 0.0498], ["Ga", 0.3328, 0.4999, 0.0508], ["Ga", 0.4995, 0.833, 0.0506], ["Ga", 0.4955, 0.3318, 0.0513], ["Ga", 0.6675, 0.6684, 0.0497], ["Ga", 0.8334, 0.0001, 0.051], ["Ga", 0.6671, 0.1635, 0.0524], ["Ga", 0.8368, 0.5039, 0.0514], ["Ga", 0.9995, 0.8332, 0.0506], ["Ga", 0.001, 0.3344, 0.0503], ["N", 0.0, 0.5, 0.0635], ["N", 0.1667, 0.8333, 0.0635], ["N", 0.0, 0.0, 0.0635], ["N", 0.1667, 0.3333, 0.0635], ["N", 0.3333, 0.6667, 0.0635], ["N", 0.3333, 0.1667, 0.0635], ["N", 0.5, 0.5, 0.0635], ["N", 0.6667, 0.8333, 0.0635], ["N", 0.5, 0.0, 0.0635], ["N", 0.6667, 0.3333, 0.0635], ["N", 0.8333, 0.6667, 0.0635], ["N", 0.8333, 0.1667, 0.0635], ["Ga", 0.0, 0.5, 0.1019], ["Ga", 0.1667, 0.8333, 0.1019], ["Ga", 0.0, 0.0, 0.1019], ["Ga", 0.1667, 0.3333, 0.1019], ["Ga", 0.3333, 0.6667, 0.1019], ["Ga", 0.3333, 0.1667, 0.1019], ["Ga", 0.5, 0.5, 0.1019], ["Ga", 0.6667, 0.8333, 0.1019], ["Ga", 0.5, 0.0, 0.1019], ["Ga", 0.6667, 0.3333, 0.1019], ["Ga", 0.8333, 0.6667, 0.1019], ["Ga", 0.8333, 0.1667, 0.1019], ["N", 0.1667, 0.6667, 0.1145], ["N", 0.3333, 1.0, 0.1145], ["N", 0.1667, 0.1667, 0.1145], ["N", 0.3333, 0.5, 0.1145], ["N", 0.5, 0.8333, 0.1145], ["N", 0.5, 0.3333, 0.1145], ["N", 0.6667, 0.6667, 0.1145], ["N", 0.8333, 1.0, 0.1145], ["N", 0.6667, 0.1667, 0.1145], ["N", 0.8333, 0.5, 0.1145], ["N", 0.0, 0.8333, 0.1145], ["N", 1.0, 0.3333, 0.1145], ["Ga", 0.1667, 0.6667, 0.1529], ["Ga", 0.3333, 1.0, 0.1529], ["Ga", 0.1667, 0.1667, 0.1529], ["Ga", 0.3333, 0.5, 0.1529], ["Ga", 0.5, 0.8333, 0.1529], ["Ga", 0.5, 0.3333, 0.1529], ["Ga", 0.6667, 0.6667, 0.1529], ["Ga", 0.8333, 1.0, 0.1529], ["Ga", 0.6667, 0.1667, 0.1529], ["Ga", 0.8333, 0.5, 0.1529], ["Ga", 0.0, 0.8333, 0.1529], ["Ga", 1.0, 0.3333, 0.1529], ["N", 0.0, 0.5, 0.1655], ["N", 0.1667, 0.8333, 0.1655], ["N", 0.0, 0.0, 0.1655], ["N", 0.1667, 0.3333, 0.1655], ["N", 0.3333, 0.6667, 0.1655], ["N", 0.3333, 0.1667, 0.1655], ["N", 0.5, 0.5, 0.1655], ["N", 0.6667, 0.8333, 0.1655], ["N", 0.5, 0.0, 0.1655], ["N", 0.6667, 0.3333, 0.1655], ["N", 0.8333, 0.6667, 0.1655], ["N", 0.8333, 0.1667, 0.1655], ["Ga", 0.0, 0.5, 0.2039], ["Ga", 0.1667, 0.8333, 0.2039], ["Ga", 0.0, 0.0, 0.2039], ["Ga", 0.1667, 0.3333, 0.2039], ["Ga", 0.3333, 0.6667, 0.2039], ["Ga", 0.3333, 0.1667, 0.2039], ["Ga", 0.5, 0.5, 0.2039], ["Ga", 0.6667, 0.8333, 0.2039], ["Ga", 0.5, 0.0, 0.2039], ["Ga", 0.6667, 0.3333, 0.2039], ["Ga", 0.8333, 0.6667, 0.2039], ["Ga", 0.8333, 0.1667, 0.2039], ["N", 0.1667, 0.6667, 0.2164], ["N", 0.3333, 1.0, 0.2164], ["N", 0.1667, 0.1667, 0.2164], ["N", 0.3333, 0.5, 0.2164], ["N", 0.5, 0.8333, 0.2164], ["N", 0.5, 0.3333, 0.2164], ["N", 0.6667, 0.6667, 0.2164], ["N", 0.8333, 1.0, 0.2164], ["N", 0.6667, 0.1667, 0.2164], ["N", 0.8333, 0.5, 0.2164], ["N", 0.0, 0.8333, 0.2164], ["N", 1.0, 0.3333, 0.2164], ["H", 0.3333, 1.0, 0.2364], ["H", 0.1667, 0.1667, 0.2364], ["H", 0.3333, 0.5, 0.2364], ["H", 0.5, 0.8333, 0.2364], ["H", 0.6667, 0.6667, 0.2364], ["H", 0.6667, 0.1667, 0.2364], ["H", 0.8333, 0.5, 0.2364], ["H", 0.0, 0.8333, 0.2364], ["H", 1.0, 0.3333, 0.2364], ["O", 0.1613, 0.7336, 0.7371], ["O", 0.2738, 0.6267, 0.7708], ["Sr", 0.2853, 0.4061, 0.5961], ["O", 0.9741, 0.8051, 0.9158], ["Ta", 0.4626, 0.2485, 0.6782], ["O", 0.046, 0.9838, 0.7342], ["Ta", 0.8746, 0.3872, 0.8211], ["O", 0.1727, 0.538, 0.5766], ["O", 0.6265, 0.3606, 0.6981], ["O", 0.8672, 0.5223, 0.916], ["O", 0.8255, 0.0529, 0.9189], ["Sr", 0.4537, 0.9212, 0.6721], ["O", 0.6973, 0.9993, 0.6479], ["O", 0.0554, 0.4796, 0.8039], ["Sr", 0.879, 0.6474, 0.8778], ["Ta", 0.8797, 0.9721, 0.746], ["O", 0.6759, 0.0861, 0.7006], ["Ta", 0.5916, 0.7582, 0.8412], ["O", 0.8792, 0.6929, 0.6952], ["Sr", 0.7692, 0.8031, 0.9363], ["O", 0.7357, 0.8184, 0.7287], ["O", 0.7351, 0.7232, 0.8504], ["Sr", 0.6888, 0.0217, 0.798], ["O", 0.1416, 0.4641, 0.7019], ["O", 0.9577, 0.4806, 0.7471], ["O", 0.5175, 0.5807, 0.585], ["Sr", 0.9873, 0.1149, 0.6235], ["O", 0.938, 0.6358, 0.6307], ["O", 0.1805, 0.3433, 0.9636], ["Sr", 0.3357, 0.9559, 0.9376], ["O", 0.9607, 0.1007, 0.6828], ["Sr", 0.8079, 0.6914, 0.8041], ["Sr", 0.8836, 0.5116, 0.6727], ["Sr", 0.7172, 0.2327, 0.7424], ["O", 0.2346, 0.4436, 0.9166], ["O", 0.1609, 0.7072, 0.9168], ["Sr", 0.3529, 0.0004, 0.7444], ["O", 0.531, 0.9364, 0.9151], ["Sr", 0.6348, 0.602, 0.6964], ["Sr", 0.1393, 0.2552, 0.7179], ["O", 0.8475, 0.9211, 0.7811], ["Sr", 0.6744, 0.393, 0.9455], ["O", 0.5098, 0.6281, 0.923], ["O", 0.5299, 0.0473, 0.9655], ["Sr", 0.9085, 0.6948, 0.7396], ["O", 0.1367, 0.8117, 0.9642], ["O", 0.7539, 0.2675, 0.796], ["Ta", 0.8047, 0.1203, 0.6749], ["Sr", 0.1523, 0.6154, 0.6215], ["Sr", 0.7195, 0.1075, 0.8822], ["O", 0.0303, 0.7144, 0.7841], ["O", 0.4058, 0.407, 0.7898], ["Sr", 0.6563, 0.5128, 0.6145], ["O", 0.8735, 0.286, 0.8492], ["O", 0.6649, 0.3397, 0.5883], ["O", 0.7975, 0.7936, 0.6262], ["Ta", 0.6775, 0.0477, 0.9418], ["O", 0.3407, 0.647, 0.9637], ["O", 0.0958, 0.946, 0.6354], ["Sr", 0.3084, 0.4692, 0.664], ["O", 0.8586, 0.1626, 0.5887], ["O", 0.5042, 0.9798, 0.5908], ["O", 0.2923, 0.2501, 0.6848], ["O", 0.4127, 0.639, 0.8534], ["Ta", 0.2044, 0.6509, 0.7082], ["O", 0.8406, 0.6707, 0.5842], ["Sr", 0.9843, 0.3608, 0.9325], ["O", 0.4878, 0.1554, 0.6484], ["O", 0.8543, 0.287, 0.6581], ["O", 0.3854, 0.7011, 0.6405], ["Ta", 0.0895, 0.595, 0.7715], ["Sr", 0.3184, 0.0368, 0.6108], ["Ta", 0.0067, 0.6812, 0.9378], ["O", 0.1414, 0.8119, 0.5898], ["O", 0.1495, 0.367, 0.6311], ["Sr", 0.6931, 0.1866, 0.616], ["O", 0.5688, 0.7333, 0.8053], ["Sr", 0.3613, 0.6934, 0.8988], ["O", 0.6604, 0.8925, 0.9644], ["Ta", 0.3609, 0.5107, 0.9454], ["O", 0.5504, 0.9831, 0.7606], ["O", 0.3961, 0.7384, 0.707], ["Ta", 0.5073, 0.4169, 0.7605], ["Ta", 0.9578, 0.7996, 0.6124], ["O", 0.826, 0.644, 0.9615], ["O", 0.3153, 0.1424, 0.9597], ["O", 0.3226, 0.2169, 0.5861], ["Sr", 0.5827, 0.8085, 0.6135], ["O", 0.984, 0.5187, 0.9628], ["O", 0.9013, 0.1482, 0.7428], ["Sr", 0.1121, 0.1281, 0.9386], ["O", 0.4482, 0.4868, 0.7329], ["O", 0.6956, 0.5529, 0.7655], ["Sr", 0.0778, 0.9283, 0.683], ["O", 0.4839, 0.4607, 0.9642], ["O", 0.4894, 0.2445, 0.7532], ["Sr", 0.5068, 0.7517, 0.7508], ["O", 0.5184, 0.4354, 0.6576], ["O", 0.8394, 0.5258, 0.8328], ["O", 0.9579, 0.9669, 0.9654], ["O", 0.8275, 0.1917, 0.9654], ["O", 0.7005, 0.2149, 0.9228], ["O", 0.9952, 0.9685, 0.5877], ["Sr", 0.3027, 0.5199, 0.8106], ["O", 0.3751, 0.0658, 0.6973], ["O", 0.6391, 0.9428, 0.8453], ["O", 0.1584, 0.7136, 0.6786]]}, "definitions": "The barrier for holes is the channel's valence edge less the insulator's, and that for electrons is the insulator's conduction edge less the channel's. By our own rule, the glass's valence edge passes over one filled level for every 20 anions, which in oxides usually puts it 0.2 to 0.7 eV under the highest, and with nitrogen can put it further. Its conduction edge passes over up to as many empty levels that are spread over fewer than ten atoms.", "run_times": ["r²SCAN and HSE06 on the channel's crystal (4 atoms): 11 s on 16 vCPUs (Intel Xeon).", "melt, quench and vibrations of the glass with PET-MAD, 6 runs (98 atoms): 1,728 to 2,597 s each on 4 vCPUs (AMD EPYC).", "r²SCAN relaxation of the glass in the DFT code, 6 runs (98 atoms): 330 to 1,029 s each on 16 vCPUs (AMD EPYC, Intel Xeon).", "levels of the glass in the DFT code, once with HSE06 and twice with dielectric-dependent PBE0, 6 runs (98 atoms): 235 to 674 s each on 16 vCPUs (AMD EPYC, Intel Xeon).", "melt and quench of the insulator on the channel with PET-MAD, 10 runs (275 atoms): 789 to 1,311 s each on 16 vCPUs (AMD EPYC, Intel Xeon).", "r²SCAN relaxation of the stack in the DFT code, 10 runs (365 atoms): 543 to 1,042 s each on 16 vCPUs (AMD EPYC, Intel Xeon)."]}